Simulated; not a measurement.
{"formula": "Ca6Au5In", "space_group": "Cmmm", "property": "relaxed structure and formation energy", "method": {"name": "r²SCAN", "program": "dft", "known_error": "On alloys and other crystals with few anions or none in our tests, it missed measured formation enthalpies by 0.05 eV per atom and volumes by 1.5% on average. Its competing phases and elements may have used any of our builds. Put on one zero, their energies agreed within 0.13 meV per atom in nine of ten, but about one magnetic run in fifty ended in another state."}, "notes": ["A learned potential took the relaxation's first steps, and DFT finished it. No distortion of lower symmetry was looked for, except any that an order of spins or orbitals brings, so the crystal may be unstable against one.", "The values with spin–orbit coupling rest on a further run, with no atom moved. All the others leave it out.", "The hull is built from a list of measured and predicted phases of these elements, in the same method. Most of those were relaxed by a learned potential and then loosely by DFT, which in a few left the potential's cell as it was.", "In our tests the cohesive energies of 22 transition metals missed by 0.4 eV per atom on average, and a compound carries its elements' errors in proportion.", "The states at the Fermi level are averaged over about 0.1 eV.", "A label such as Ca1 counts that element's sites, in the structure's order.", "The formation energy is relative to fcc Ca, fcc Au and tetragonal In.", "Our list of phases has no other structure of this formula, so none was compared."], "structure": {"cell": {"a": 5.154, "b": 15.528, "c": 7.268}, "sites": [["Ca", "4k", 0, 0, 0.2382], ["Ca", "8n", 0, 0.3286, 0.2506], ["Au", "2b", 0.5, 0, 0], ["Au", "4i", 0, 0.1681, 0], ["Au", "4j", 0, 0.1546, 0.5], ["In", "2c", 0.5, 0, 0.5]], "relaxed_in": "r²SCAN", "before_relaxation": {"source": "a calculated one from the Alexandria database", "space_group": "Cmmm", "cell": {"a": 5.19, "b": 15.686, "c": 7.31}, "sites": [["Ca", "4k", 0, 0, 0.2386], ["Ca", "8n", 0, 0.329, 0.2498], ["Au", "2b", 0.5, 0, 0], ["Au", "4i", 0, 0.1674, 0], ["Au", "4j", 0, 0.1558, 0.5], ["In", "2c", 0.5, 0, 0.5]]}}, "values": {"formation_energy_eV_per_atom": -0.757, "energy_above_hull_meV_per_atom": 52, "cohesive_energy_eV_per_atom": 3.42, "band_gap_eV": 0.0, "states_at_fermi_level_per_eV_per_atom": 0.64, "unenhanced_sommerfeld_coefficient_mJ_per_K2_per_mol_of_atoms": 1.5, "density_g_per_cm3": 7.65, "volume_Å3_per_atom": 24.24, "magnetic_order": "none", "formation_energy_with_spin_orbit_eV_per_atom": -0.763, "band_gap_with_spin_orbit_eV": 0.0, "states_at_fermi_level_with_spin_orbit_per_eV_per_atom": 0.5, "dimensions_of_bonding": 3, "is_polar": false, "nearest_neighbours_Å": {"Ca–Au": 3.06, "Ca–In": 3.2}, "neighbours": {"Ca1": "6 Au (2 at 3.06, 2 at 3.10 and 2 at 3.13 Å), 2 In at 3.20 Å and 1 Ca at 3.46 Å", "Ca2": "7 Au at 3.09 to 3.25 Å, 1 In at 3.22 Å and 6 Ca at 3.55 to 3.71 Å", "Au1": "8 Ca (4 at 3.10 and 4 at 3.22 Å) and 2 In at 3.63 Å", "Au2": "8 Ca (2 at 3.09, 2 at 3.13 and 4 at 3.16 Å)", "Au3": "8 Ca (2 at 3.06, 4 at 3.16 and 2 at 3.25 Å) and 2 In at 3.52 Å", "In": "8 Ca (4 at 3.20 and 4 at 3.22 Å) and 6 Au (4 at 3.52 and 2 at 3.63 Å)"}, "shortest_distances_of_other_pairs_Å": {"Au–Au": 3.62}, "lowest_mixture_of_other_formulas": [{"formula": "CaAu", "space_group": "P2_1/m", "share_of_atoms": 0.833, "formation_energy_eV_per_atom": -0.853, "structure_is_by_analogy": true}, {"formula": "CaIn", "space_group": "I4/mmm", "share_of_atoms": 0.167, "formation_energy_eV_per_atom": -0.586, "structure_is_from": "the Materials Project"}], "energy_above_that_mixture_meV_per_atom": 52}, "notes_on_the_results": {"notes": ["No lower state came from starting with parallel spins. The first, coarse run had moments, which died in the relaxation."]}, "run_times": {"relaxation_and_ground_state": ["The learned potential PET-MAD, first guess at the structure, which DFT may not use (12 atoms): 13 s on 4 vCPUs (AMD EPYC).", "r²SCAN single point, 2 runs (12 atoms): 15 s (144 k-points, light settings) and 25 s (48 k-points, spin-polarised) on 4 vCPUs (AMD EPYC).", "r²SCAN single point, 3 runs (12 atoms): from 8 s (144 k-points, spin-polarised, light settings) to 12 s (320 k-points) on 16 vCPUs (AMD EPYC), summing to 30 s.", "r²SCAN relaxation, 2 runs (12 atoms, 144 k-points, spin-polarised, 4 steps): 21 to 25 s each on 16 vCPUs (AMD EPYC).", "r²SCAN single point with band energies (12 atoms, 160 k-points, bands at 152 k-points): 21 s on 16 vCPUs (AMD EPYC).", "r²SCAN single point with density of states (12 atoms, 72 k-points, 576-point k-mesh for the density of states): 17 s on 16 vCPUs (AMD EPYC).", "r²SCAN+SOC single point with density of states (12 atoms, 72 k-points, 576-point k-mesh for the density of states): 51 s on 16 vCPUs (AMD EPYC).", "Together these used 48 vCPU-minutes."]}}